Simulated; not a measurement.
{"formula": "Zn3BeSe4", "space_group": "I-42m", "property": "point defect", "of": {"defect": "interstitial H"}, "method": {"name": "r²SCAN supercell at one k-point, searched from several starting structures in PBEsol, corrected for its size, and set against HSE06's band edges", "program": "VASP 6.6.1, with our DFT code for the band edges and the permittivity, and pydefect 0.10.1 for the correction", "known_error": "Hydrogen's levels were 0.07 eV from measured ones on average in eight semiconductors; formation energies were 0.5 eV off for Schottky and Frenkel pairs, nearly all in halides, and a like calculation of neutral oxygen vacancies was 0.8 eV off."}, "notes": ["Charges from +1 to −1 were calculated, in a supercell of 48 atoms whose images lie 10.4 Å apart. There, at one mean-value k-point, away from Γ, VASP relaxed ten defect structures with PBEsol, and then, with r²SCAN, the best at each charge that the defect held. A relaxation stops, often at its first step in the second functional, once it is predicted to gain under 4 meV more in the first or 8 meV in the second, and that gain is counted. One that runs out of steps may have up to 50 meV left. The size correction (after Kumagai and Oba) uses a static permittivity of 9.0 to 9.1 by axis.", "H₂ is taken as no richer than at 1000 K and 1 bar, and all else is at 0 K.", "Only its likeliest places were calculated, so a lower one may have been missed. Only the nearest neighbours are listed, so longer bonds may be left out. HSE06 often makes so wide a gap too narrow, by a few tenths of an eV or, in the widest, by over 2 eV, so levels may lie further from one edge or both than is given, and one just inside the true gap may be missed. The edges' error also passes into the formation energies of charged states, and of those with a shallow or localised carrier.", "The remaining notes are on the crystal's structure and ground state.", "The gap in r²SCAN is typically 20 to 30% too narrow, by our tests."], "caution": "Some of these results are doubtful; see the notes after them.", "values": {"host_band_gap_eV": 2.98, "stable_charges": [1, -1], "transition_levels": [{"charges": "+1/-1", "above_valence_band_eV": 1.51, "below_conduction_band_eV": 1.47}], "formation_energy_with_fermi_level_at_valence_band_top_eV": {"+1": 0.9, "-1": 3.92}, "formation_energy_with_fermi_level_in_mid_gap_eV": 2.39, "growth_for_these_energies": {"favours_the_defect": "most", "chemical_potentials_from_elements_at_0_K_eV": {"H": -0.71}, "in_equilibrium_with": ["H₂ gas at 1000 K and 1 bar"]}}, "structure": {"cell": {"a": 5.542, "c": 11.049}, "sites": [["Zn", "2a", 0, 0, 0], ["Zn", "4d", 0, 0.5, 0.25], ["Be", "2b", 0, 0, 0.5], ["Se", "8i", 0.2342, 0.2342, 0.3815]], "relaxed_in": "r²SCAN", "starting_structure": "a calculated one from the Alexandria database"}, "ground_state": {"method": "r²SCAN", "program": "our DFT code", "energy_above_hull_meV_per_atom": 10, "magnetic_order": "none"}, "notes_on_the_results": {"notes": ["Aligned by the mean electrostatic potential, HSE06's valence-band top lies 0.33 eV below r²SCAN's, and its conduction-band bottom 0.18 eV above r²SCAN's, whose gap is 2.47 eV with the supercell's settings. Unless it is said below, a deep level stays put while those edges move, so its depth changes by that edge's shift.", "The level (+1/−1) takes more than one electron at once (negative U), and there the charge 0 lies 0.51 eV higher with its hole self-trapped (and its self-interaction taken out).", "At a charge of +1, it has 1 Se at 1.49 Å. At a charge of −1, it has 1 Be at 1.40 Å and 1 Zn at 1.95 Å, and one Be atom has moved 1.1 Å towards it.", "These further numbers aren't settled. The distortion that traps the hole costs 1.13 eV, so that its light would peak at 0.86 eV.", "With the Fermi level at the valence-band top, the formation energy is 2.92 eV at a charge of 0. By these runs that charge is never stable."]}, "run_times": {"this_property": ["Our DFT code, r²SCAN single point (8 atoms, 75 k-points): 7 s on 4 vCPUs (AMD EPYC).", "Our DFT code, HSE06 single point (8 atoms, 75 k-points): 23 s on 16 vCPUs (AMD EPYC).", "Our DFT code, r²SCAN single point with band energies (8 atoms, 147 k-points, bands at 4 k-points): 8 s on 4 vCPUs (AMD EPYC).", "Our DFT code, r²SCAN DFPT Γ-point phonons, permittivity and Born charges with their ground state (8 atoms, 5×5×5 k-mesh, further k-points of its own for the field's response): 26 s on 16 vCPUs (AMD EPYC).", "pydefect, finite-size charge corrections, 17 runs: 2 to 3 s each on 4 vCPUs (AMD EPYC), summing to 36 s.", "Its runs, timed or not, include those on the perfect crystal, and any on an element, but not those behind its hull of competing phases."]}}